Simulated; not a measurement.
{"formula": "KGaH2", "space_group": "Cmcm", "property": "electronic permittivity and Born charges", "method": {"name": "HSE06 perturbation theory, with the ions held, on the structure from r²SCAN", "program": "dft", "known_error": "In our tests of HSE06 on 19 crystals without moments, the electronic permittivity was typically 2% from the measured one, and at worst 35% too low."}, "notes": ["The indices and the reflectance, at normal incidence, hold well below the gap and above the vibrations, and the polarisability is by Clausius and Mossotti's relation. A single permittivity is a mean over directions, and the single index and the reflectance follow from the mean electronic permittivity. The principal indices are listed lowest first, and the birefringence is their spread.", "Tensors have x along a and y in the plane of a and b, and a Born tensor is that of the atom at its site's listed position, with a row for each direction of the field.", "The structure's stability wasn't tested in HSE06.", "The remaining notes are on the crystal's structure and ground state.", "The gap in r²SCAN is typically 20 to 30% too narrow, by our tests."], "caution": "Some of these results are doubtful; see the notes after them.", "structure": {"cell": {"a": 5.39, "b": 11.803, "c": 4.522}, "sites": [["K", "4c", 0, 0.1478, 0.25], ["Ga", "4c", 0, 0.4511, 0.25], ["H", "8g", 0.2291, 0.3599, 0.25]], "relaxed_in": "r²SCAN", "starting_structure": "a calculated one from the Materials Cloud three-dimensional crystals database, as copied in the data set Massive Atomic Diversity"}, "values": {"electronic_permittivity": 4.92, "refractive_index": 2.22, "principal_refractive_indices": [1.814, 1.862, 2.83], "birefringence": 1.016, "reflectance_below_the_gap": 0.143, "electronic_polarisability_Å3_per_formula_unit": 9.73, "electronic_permittivity_tensor": [[3.29, 0, 0], [0, 3.47, 0], [0, 0, 8.01]], "born_charges_e": [{"site": "K", "mean": 1.13, "tensor": [[1.25, 0, 0], [0, 1.17, 0], [0, 0, 0.98]]}, {"site": "Ga", "mean": 0.43, "tensor": [[0.37, 0, 0], [0, 0.56, 0], [0, 0, 0.34]]}, {"site": "H", "mean": -0.78, "tensor": [[-0.81, 0.47, 0], [0.32, -0.87, 0], [0, 0, -0.66]]}]}, "ground_state": {"method": "r²SCAN", "program": "dft", "energy_above_hull_meV_per_atom": 0, "magnetic_order": "none"}, "notes_on_the_results": {"notes": ["Those differ slightly, which adds to the error of any difference between the runs, and can by itself fail a check.", "The field's first k-mesh was too coarse, so HSE06's response is from a finer one. The DFT code puts the error of ε∞ from its k-points at 0.14, or 2.8% of its mean, which is within the 5% that we allow.", "Where the gap without exact exchange is narrow or closed, as it is here, HSE06's electronic permittivity can be far off."]}, "run_times": {"this_property": ["HSE06 single point (8 atoms, 75 k-points): 13 s on 16 vCPUs (Intel Xeon).", "HSE06 DFPT permittivity and Born charges with their ground state (8 atoms, 75 k-points): 11 min on 16 vCPUs (Intel Xeon).", "HSE06 DFPT permittivity and Born charges with their ground state (8 atoms, 256 k-points, 5,376-point k-mesh for the field's response in a reduced basis, 3×3×3 k-mesh for the exact exchange in that response): 45 min on 32 vCPUs (Intel Xeon).", "r²SCAN DFPT permittivity and Born charges with their ground state (8 atoms, 75 k-points): 1.9 min on 4 vCPUs (Intel Xeon).", "r²SCAN DFPT permittivity and Born charges with their ground state (8 atoms, 160 k-points, further k-points of its own for the field's response): 27 s on 16 vCPUs (Intel Xeon).", "Together these used 27 vCPU-hours."]}}